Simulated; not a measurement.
{"formula": "RhSiTe3", "space_group": "R-3", "property": "band gap", "method": {"name": "HSE06, without phonons or spin–orbit coupling, but for the values that name the coupling", "program": "dft"}, "notes": ["HSE06's band edges were sought on its k-mesh, at points where the ground state's bands lie at or near their edges, and where its own levels pointed to a narrower gap. So a place that symmetry doesn't fix is usually taken from those bands, and is only rough.", "The change that spin–orbit coupling makes to the gap is from HSE06 made self-consistent with it.", "Coordinates of k are in the reciprocal axes of the conventional cell."], "values": {"band_gap_eV": 0.83, "gap_type": "indirect", "valence_top_at": "near k = (0.12, 0, 0)", "conduction_bottom_at": "near k = (0.18, 0.23, 1.19)", "least_direct_gap_eV": 1.39, "least_direct_gap_at": "near k = (0.2, 0.18, 0.92)", "band_gap_with_spin_orbit_eV": 0.58, "least_direct_gap_with_spin_orbit_eV": 1.29}, "structure": {"cell": {"a": 6.754, "c": 20.093}, "sites": [["Rh", "6c", 0, 0, 0.1654], ["Si", "6c", 0, 0, 0.4435], ["Te", "18f", 0.0039, 0.3718, 0.4196]], "relaxed_in": "r²SCAN+rVV10", "starting_structure": "a calculated one from the Alexandria database"}, "ground_state": {"method": "r²SCAN+rVV10", "program": "dft", "energy_above_hull_meV_per_atom": 31, "band_gap_eV": 0.53, "band_gap_with_spin_orbit_eV": 0.31, "magnetic_order": "none"}, "notes_on_the_results": {"on_the_method": {"known_error": "In our tests on 13 compounds of Ru, Rh or Os without moments, to which it gave under 2.3 eV, HSE06's gap was always wider than the measured one, by 0.35 eV on average."}}, "run_times": {"this_property": ["HSE06 single point with band energies, 2 runs (10 atoms): 15 s (16 k-points, bands at 3 k-points) and 33 s (4×4×4 k-mesh, bands at 4 k-points) on 16 vCPUs (AMD EPYC).", "HSE06 single point (10 atoms, 4×4×4 k-mesh): 57 s on 16 vCPUs (AMD EPYC).", "HSE06+SOC single point with band energies (10 atoms, 16 k-points, bands at 3 k-points): 1.7 min on 16 vCPUs (AMD EPYC).", "Together these used 55 vCPU-minutes."]}}